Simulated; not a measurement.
{"series": "Pt adatoms on faces of Fe", "what_changes": "the face", "about": "These values are gathered from the members' own records, and the series may have further members that aren't given here. A pair of members is compared in the methods that have both. The methods disagree on it if two put it in opposite orders, each by more than any stated margin, and it's otherwise too close to tell if one is within that margin. Signs are counted likewise. A percentage is null where the mean size is within the margin. Agreement between methods doesn't show that they're right.", "quantities": [{"quantity": "adsorption energy, in eV", "methods_and_checks": ["Plane-wave PAW in the DFT code. Sites and paths were searched on a learned potential that was corrected to each member's first method, and were converged in every semilocal one, while any hybrid's values are single points. An adsorption energy is from the clean slab and the free atom, and is negative where the atom binds. Against 26 measured adsorption energies of metal atoms, nearly all on metals, r²SCAN+rVV10's median error is 26% (0.53 eV; always guessing the measured median gives 15%), and it binds too strongly in 21. That misses our mark of 10%."], "members": [{"member": "Fe(100)", "note": "Its own record lists a doubt.", "RPBE": -5.625, "r²SCAN+rVV10": -6.712}, {"member": "Fe(110)", "RPBE": -5.339, "r²SCAN+rVV10": -6.64}], "agreement": {"margin": 0.02, "r²SCAN+rVV10 against RPBE": {"on_each_member's_sign": {"agree": 2, "disagree": 0}, "on_each_pair's_order": {"agree": 1, "disagree": 0}, "mean_difference": -1.19, "mean_absolute_difference_as_percent_of_the_mean_size": 21.8, "mean_absolute_difference_in_changes_between_members_as_percent_of_their_mean_size": 74.8}}}]}